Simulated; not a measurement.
{"formula": "Ag2GeS3", "space_group": "Cmc2_1", "property": "Raman spectrum", "method": {"name": "harmonic modes at Γ, from force constants, Born charges and Raman tensors by perturbation theory in r²SCAN, with Placzek's formula for a powder's areas at 532 nm and 300 K, off resonance", "program": "The DFT code, with our own scripts for the modes, their symmetries and their areas", "known_error": "In our tests on 40 insulators, half of 110 measured Raman lines were met within 1.4%, and nine in ten within 7%; the line of largest area was the one that is measured strongest in 8 of 10 crystals (whose spectra we took from memory), and no efficiency was set against a measured one."}, "notes": ["Strongest means of largest area. Widths aren't calculated, and a narrow line may stand taller.", "The remaining notes are on the crystal's structure and ground state.", "r²SCAN puts Cu's and Ag's filled d levels too high, so such a compound's gap is typically 0.6 to 1.1 eV too narrow, and can close."], "caution": "Some of these results are doubtful; see the notes after them.", "structure": {"cell": {"a": 11.823, "b": 7.039, "c": 6.45}, "sites": [["Ag", "8b", 0.1553, 0.1472, 0], ["Ge", "4a", 0, 0.3411, 0.4718], ["S", "4a", 0, 0.3587, 0.8354], ["S", "8b", 0.1563, 0.196, 0.389]], "relaxed_in": "r²SCAN", "starting_structure": "a calculated one from the Materials Project"}, "values": {"lines_allowed_by_symmetry": 33, "strongest_line_cm-1": 398, "strongest_line_percent_of_area": 31, "strongest_line_efficiency_1e-9_per_cm_per_sr": 6300, "total_efficiency_1e-9_per_cm_per_sr": 20000, "lines": [{"frequency_cm-1": 26, "symmetry": "A2", "area_percent_of_strongest": null, "kinetic_energy_and_motion": "Ag 87%"}, {"frequency_cm-1": 172, "symmetry": "B2", "area_percent_of_strongest": 11, "kinetic_energy_and_motion": "Ge 70%, S 21%"}, {"frequency_cm-1": 208, "symmetry": "A1", "area_percent_of_strongest": 34, "kinetic_energy_and_motion": "S 76%"}, {"frequency_cm-1": 223, "symmetry": "B1", "area_percent_of_strongest": 11, "kinetic_energy_and_motion": "S 89%"}, {"frequency_cm-1": 224, "symmetry": "A2", "area_percent_of_strongest": 13, "kinetic_energy_and_motion": "S 88%"}, {"frequency_cm-1": 247, "symmetry": "A1", "area_percent_of_strongest": 16, "kinetic_energy_and_motion": "S 83%"}, {"frequency_cm-1": 275, "symmetry": "A1", "area_percent_of_strongest": 73, "kinetic_energy_and_motion": "S 86%; stretches Ge–S"}, {"frequency_cm-1": 325, "symmetry": "A1", "area_percent_of_strongest": 10, "kinetic_energy_and_motion": "S 89%; stretches Ge–S"}, {"frequency_cm-1": 398, "symmetry": "A1", "area_percent_of_strongest": 100, "kinetic_energy_and_motion": "S 82%, Ge 18%; stretches Ge–S"}, {"frequency_cm-1": 415, "symmetry": "A2", "area_percent_of_strongest": "<1", "kinetic_energy_and_motion": "S 65%, Ge 35%; stretches Ge–S"}], "other_lines_cm-1": [32, 38, 40, 47, 49, 57, 62, 72, 95, 97, 114, 127, 143, 178, 187, 229, 230, 237, 245, 302, 340, 377, 414], "optical_modes_by_where_symmetry_allows_them": {"Raman": "8A2", "Raman and infrared": "9A1 + 7B1 + 9B2"}, "mean_electronic_permittivity": 7.19}, "ground_state": {"method": "r²SCAN", "program": "dft", "energy_above_hull_meV_per_atom": 0, "magnetic_order": "none"}, "notes_on_the_results": {"notes": ["Of the 33 lines, 10 are described in full. What is described has about 83% of the area, and takes in the 8 strongest above 50 cm⁻¹.", "Its lines under 50 cm⁻¹ aren't counted among the strongest, in the shares or in the efficiencies. They lie close to the laser's own line, and their areas go nearly as the inverse square of an unsure frequency. As calculated, and in percent of the strongest line above 50 cm⁻¹, those areas are 5 at 26, 8 at 32, under 1 at 38, 8 at 40, under 1 at 47 and 12 at 49 cm⁻¹.", "The Raman tensors hadn't quite settled with the k-points and the real-space grids. The DFT code bounds their error by 20% of the largest entry, and a strength goes as their square.", "With a least direct gap of only 1.13 eV in r²SCAN, the Raman strengths are rough, and in our test a gap of 1.2 eV gave ZnO the wrong strongest line. They grow fast as a gap narrows, so any error in the gap shows in them, and a laser of 2.33 eV that is near the real gap, or above it, gives other strengths, by resonance.", "Polar modes are given at their transverse frequencies, with only the Raman area that is scattered near those. Their longitudinal and oblique waves scatter at other frequencies, up to 438 cm⁻¹, and are left out of the lines, the total and the shares.", "A separate calculation of its harmonic spectrum, by frozen waves, found no imaginary mode at its own wavevectors."]}, "run_times": {"this_property": ["r²SCAN DFPT Γ-point phonons, permittivity and Born charges with their ground state (12 atoms, 96 k-points, 1,024-point k-mesh for the field's response in a reduced basis): 16 min on 16 vCPUs (Intel Xeon).", "r²SCAN DFPT Raman tensors and χ⁽²⁾ with their ground state, 2 runs (12 atoms, 10×10×10 k-mesh for the field's response in a reduced basis): 88 min (5×5×5 k-mesh) and 1.7 h (4×4×4 k-mesh) on 16 vCPUs (AMD EPYC).", "Together these used 56 vCPU-hours."]}}